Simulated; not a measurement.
{"formula": "ScInW2O8", "space_group": "P-3m1", "property": "electronic permittivity and Born charges", "method": {"name": "HSE06 perturbation theory, with the ions held, on the structure from r²SCAN+U (U = 3 eV on W)", "program": "dft", "known_error": "In our tests of HSE06 on 19 crystals without moments, the electronic permittivity was typically 2% from the measured one, and at worst 35% too low."}, "notes": ["The indices and the reflectance, at normal incidence, hold well below the gap and above the vibrations, and the polarisability is by Clausius and Mossotti's relation. A single permittivity is a mean over directions, and the single index and the reflectance follow from the mean electronic permittivity. The principal indices are listed lowest first, and the birefringence is their spread.", "Tensors have x along a and y in the plane of a and b, and a Born tensor is that of the atom at its site's listed position, with a row for each direction of the field. An element's sites are numbered in the structure's order.", "The structure's stability wasn't tested in HSE06.", "The values leave out spin–orbit coupling.", "The remaining notes are on the crystal's structure and ground state.", "In our tests on oxides, the gap in r²SCAN with a U missed measured ones by 0.5 eV on average, and was about as often too wide as too narrow."], "values": {"electronic_permittivity": 3.26, "refractive_index": 1.8, "principal_refractive_indices": [1.757, 1.828, 1.828], "birefringence": 0.071, "reflectance_below_the_gap": 0.082, "electronic_polarisability_Å3_per_formula_unit": 22.1, "electronic_permittivity_tensor": [[3.34, 0, 0], [0, 3.34, 0], [0, 0, 3.09]], "born_charges_e": [{"site": "Sc", "mean": 5.13, "tensor": [[5.12, 0, 0], [0, 5.12, 0], [0, 0, 5.16]]}, {"site": "In", "mean": 1.86, "tensor": [[1.73, 0, 0], [0, 1.73, 0], [0, 0, 2.12]]}, {"site": "W", "mean": 4.12, "tensor": [[4.49, 0, 0], [0, 4.49, 0], [0, 0, 3.39]]}, {"site": "O1", "mean": -1.28, "tensor": [[-0.82, 0, 0], [0, -0.82, 0], [0, 0, -2.22]]}, {"site": "O2", "mean": -2.11, "tensor": [[-3.18, 1.42, -1.02], [1.42, -1.55, 0.59], [-0.83, 0.48, -1.6]]}]}, "structure": {"cell": {"a": 5.839, "c": 7.306}, "sites": [["Sc", "1a", 0, 0, 0], ["In", "1b", 0, 0, 0.5], ["W", "2d", "1/3", "2/3", 0.2492], ["O", "2d", "1/3", "2/3", 0.4872], ["O", "6i", 0.1653, 0.8347, 0.1712]], "relaxed_in": "r²SCAN+U (U = 3 eV on W)", "starting_structure": "a calculated one from the Open Quantum Materials Database"}, "ground_state": {"method": "r²SCAN+U", "program": "dft", "energy_above_hull_meV_per_atom": 103, "magnetic_order": "none"}, "run_times": {"this_property": ["HSE06 single point (12 atoms, 18 k-points): 13 s on 16 vCPUs (Intel Xeon).", "HSE06 DFPT permittivity and Born charges with their ground state (12 atoms, 18 k-points, further k-points of its own for the field's response): 62 s on 16 vCPUs (Intel Xeon).", "Together these used 20 vCPU-minutes."]}}